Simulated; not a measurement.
{"material": "amorphous SiO₂/largely crystalline HfO₂ with an oxide layer of 50% Rb and 50% Sr, at 10.9×10¹⁴ cations/cm²", "family": "thinner and thicker dipole layers between amorphous silica and largely crystalline hafnia", "design": {"dopant": "Rb", "codopant": "Sr", "share": 50, "cations": 12}, "added_cations_1e14_per_cm2": {"Rb": 5.44, "Sr": 5.44}, "method": "Learned potentials made this structure. NEP89 quenched the two films, and PET-MAD relaxed them, and then, with every mass set to 25 u, melted the middle of the stack at 5000 K, held it at 3200 K for 4.5 ps, cooled it to 1400 K in 9 ps and then to 100 K, and relaxed it. r²SCAN at 500 eV (PAW, Γ point, dipole correction) then relaxed it for up to 12 steps, towards 0.12 eV/Å. Atoms tagged 0 stayed where the potentials put them, and those tagged 2 moved as one body. The undoped stacks' and crystalline oxides' values were calculated beforehand in the DFT code, with the same PAW files. A threshold shift is the vacuum step of a blank, which is the same stack with a layer of HfO₂, less this stack's. The blank's layer has as many cations as this one. What HSE06 adds to the blank is taken from a blank with eight. No cell was tested for whether bonds still join the silica to the hafnia.", "check_against_measurements": "At this dose the method failed its check. With La, Al and Y, mean shifts from the blank were 0.37 V off, where predicting no shift gives 0.29, though the three came out in the measured order. From the stack with no layer, which wasn't the check's zero, they were 0.20 V off. The measured values were interpolated or scaled from other doses, and the other elements and quantities are unchecked at this one. No measured shift was compared for Rb. Measured with Sr alone, in other stacks: the most negative of five caps of unknown dose (Kirsch et al., Applied Physics Letters, 2008), whose shifts were 0.25 to 0.6 V in size (Sivasubramani et al., VLSI Symposium 2007).", "limits": "There is no silicon channel, gate metal or fixed charge, and the layer was put at the interface by hand. The potentials have no explicit long-range electrostatics. PET-MAD's energies favour large dipoles more than r²SCAN's do, so it probably exaggerates differences between layers. The slab's free faces can set its gap. The melt's height is fixed by an assumed volume for each oxide, which the added thickness mostly repeats.", "note": "This is one small glass. Its step scatters from glass to glass by 0.6 to 1.2 V, depending on the layer, so only the mean of many is a prediction. A state's shares are as the DFT code divides it among the atoms, and another division would give other shares.", "zero_of_the_shifts": "The blank only adds HfO₂ to HfO₂, which should shift nothing, yet its vacuum step lies 0.41 ± 0.05 V from that of the stack with no layer, for an unknown cause. So the zero of these shifts is unsure by about that much, and those from the blank were mostly more negative than the measured ones.", "threshold_shift_of_all_cells_V": {"mean": -2.36, "standard_error": 0.113, "cells": 120, "mean_from_the_stack_with_no_layer": -1.944}, "r2SCAN": {"vacuum_step_hafnia_less_silica_eV": 0.668, "slab_gap_eV": 3.233, "highest_filled_state_shares": {"O": 0.94, "Si": 0.0, "Hf": 0.03, "Sr": 0.02, "Rb": 0.02}, "lowest_empty_state_shares": {"O": 0.68, "Si": 0.23, "Hf": 0.0, "Sr": 0.06, "Rb": 0.03}, "threshold_shift_V": -2.138, "largest_force_left_eV_per_angstrom": 0.097, "dopants": {"Rb": {"effective_coordination_number": 6.02, "oxygen_bond_angstrom": 2.918, "share_of_its_oxygens_on_Si": 0.47, "share_of_its_oxygens_on_Hf": 0.56}, "Sr": {"effective_coordination_number": 5.04, "oxygen_bond_angstrom": 2.504, "share_of_its_oxygens_on_Si": 0.57, "share_of_its_oxygens_on_Hf": 0.43}}, "Si_O_Si_bridges": 43, "oxygens_on_one_Si": 10, "O_O_bonds": 0}, "structure_from_the_learned_potentials": {"cell_angstrom": [10.5, 10.5, 31.0], "elements": "O O O O O Si Si O Si Si Si O Si Si O O O Si O Si Si O O Si Si Si O O O O O Si O O O O O O O O Si O O O Si O O O O O O O O Si O O O Si Si O Si Si Si O Si O Si O O O O O Hf O O O Hf O Hf O O O O O O O Hf O O O Hf Hf O O O O Hf O O O O O O Hf Hf O Hf O Hf O O Hf O O Hf Hf O O Hf O Hf O Hf O Hf O Hf O O Hf O Hf O O Hf O O O O O O O Hf Hf Sr O Sr Sr Sr O Rb Rb Sr O Rb O O O O O Rb Rb Sr O Rb", "tags": "101011000000111100101101001100010011001110100001010111001011010010110110211222221212112212212221212111111112222111222112211211122212121221211211111111111111111111111", "positions_angstrom": [[1.016, 9.039, 11.629], [6.463, 9.793, 5.467], [9.375, 7.622, 10.35], [7.145, 3.904, 5.848], [8.683, 6.326, 12.462], [9.377, 0.987, 9.24], [5.062, 9.721, 6.305], [4.737, 3.018, 6.391], [2.286, 0.317, 6.385], [1.471, 7.931, 7.654], [6.609, 5.971, 8.74], [3.157, 4.156, 8.121], [5.941, 6.964, 13.762], [0.506, 7.734, 10.721], [1.292, 7.954, 9.284], [8.922, 3.853, 13.379], [5.326, 6.929, 8.366], [5.747, 4.28, 6.583], [6.554, 7.787, 14.98], [3.699, 2.698, 7.581], [1.191, 0.042, 11.049], [8.931, 5.987, 15.023], [3.79, 0.089, 5.749], [8.31, 5.29, 13.731], [8.681, 3.822, 6.416], [6.807, 9.943, 8.734], [10.388, 0.072, 10.093], [5.398, 10.202, 12.332], [4.597, 8.189, 6.195], [6.177, 4.528, 8.134], [0.676, 4.201, 8.76], [3.482, 1.596, 10.064], [8.748, 3.639, 8.036], [8.982, 10.395, 5.528], [0.873, 6.536, 11.657], [7.012, 6.084, 10.305], [1.889, 9.407, 7.096], [8.011, 6.479, 8.019], [9.614, 2.411, 10.035], [7.769, 0.713, 9.226], [2.202, 4.116, 9.427], [4.516, 2.015, 8.8], [4.325, 1.922, 11.409], [9.978, 0.842, 7.744], [9.97, 1.032, 6.128], [5.452, 10.163, 7.844], [8.366, 7.775, 5.705], [2.175, 2.547, 9.947], [2.732, 6.909, 7.401], [3.374, 0.741, 13.615], [0.962, 0.732, 5.52], [5.69, 2.131, 13.565], [2.69, 0.159, 10.304], [1.961, 1.596, 13.622], [9.45, 2.54, 5.769], [2.49, 1.681, 7.258], [6.322, 7.783, 12.34], [7.912, 9.303, 6.046], [6.689, 9.292, 11.844], [6.497, 9.223, 10.166], [9.066, 6.73, 6.76], [8.559, 6.309, 10.854], [4.341, 6.862, 7.056], [4.889, 5.607, 6.151], [4.757, 1.105, 12.797], [9.337, 5.275, 6.078], [9.705, 3.832, 9.273], [8.033, 9.859, 12.481], [0.046, 7.358, 7.09], [2.743, 4.912, 10.675], [9.282, 4.92, 10.377], [7.828, 9.237, 7.68], [9.621, 9.432, 23.993], [0.748, 6.564, 18.15], [4.464, 4.164, 19.895], [0.233, 0.682, 23.714], [6.952, 7.681, 25.084], [5.801, 2.432, 25.523], [4.361, 2.43, 24.004], [2.993, 9.423, 25.466], [8.986, 9.467, 21.803], [0.548, 5.932, 25.529], [9.328, 9.406, 16.824], [5.801, 5.935, 25.523], [9.552, 4.41, 19.758], [9.287, 1.039, 19.576], [6.953, 4.182, 25.089], [2.991, 5.926, 25.477], [4.031, 9.18, 21.781], [0.234, 4.18, 23.717], [9.618, 2.432, 23.996], [2.88, 7.521, 21.393], [2.956, 0.68, 23.518], [5.481, 4.18, 23.707], [2.992, 2.422, 25.482], [3.932, 7.544, 19.649], [9.619, 5.932, 23.992], [1.758, 5.655, 21.083], [0.549, 2.429, 25.533], [2.267, 3.174, 13.557], [6.559, 0.283, 20.382], [4.218, 2.508, 21.919], [1.381, 10.153, 17.466], [5.334, 2.16, 20.103], [0.203, 6.439, 20.034], [6.153, 5.905, 18.198], [0.488, 8.408, 17.336], [5.482, 7.678, 23.698], [4.364, 5.928, 24.003], [2.958, 7.668, 23.518], [8.24, 2.435, 25.461], [8.092, 7.643, 21.312], [1.737, 2.928, 20.38], [4.186, 5.918, 21.878], [1.701, 7.677, 25.103], [1.699, 4.177, 25.109], [8.209, 4.182, 23.504], [4.045, 0.684, 19.648], [5.392, 6.058, 19.918], [8.208, 0.686, 23.504], [6.95, 0.682, 25.087], [9.462, 6.043, 21.859], [10.49, 2.681, 19.598], [8.24, 9.432, 25.454], [3.068, 4.09, 21.369], [9.579, 2.455, 21.8], [8.251, 0.827, 21.31], [2.956, 4.169, 23.525], [0.55, 9.429, 25.53], [4.366, 9.428, 23.995], [0.889, 7.929, 15.559], [1.701, 0.678, 25.105], [9.017, 7.529, 19.568], [0.237, 7.682, 23.709], [8.311, 4.236, 21.422], [5.801, 9.432, 25.517], [8.241, 5.936, 25.456], [1.159, 8.117, 20.591], [8.211, 7.68, 23.502], [6.367, 7.991, 20.464], [7.0, 5.662, 21.127], [5.479, 0.682, 23.702], [10.478, 0.878, 16.539], [5.008, 9.43, 19.824], [7.414, 0.52, 17.862], [6.654, 5.402, 13.675], [8.093, 1.602, 13.59], [0.606, 4.31, 12.174], [7.335, 7.662, 17.34], [8.695, 1.39, 15.871], [3.752, 8.596, 15.692], [3.46, 1.652, 17.18], [4.37, 4.32, 12.707], [0.377, 2.479, 17.65], [0.906, 4.995, 15.962], [5.978, 2.305, 18.28], [1.104, 1.133, 12.263], [4.391, 6.569, 13.659], [5.701, 9.342, 17.962], [7.095, 2.675, 21.118], [3.742, 7.684, 10.987], [1.73, 0.29, 21.19], [9.401, 8.25, 14.174], [1.065, 1.171, 14.892], [7.26, 4.005, 16.69]]}, "structure_after_r2SCAN": {"cell_angstrom": [10.5, 10.5, 31.0], "elements": "O O O O O Si Si O Si Si Si O Si Si O O O Si O Si Si O O Si Si Si O O O O O Si O O O O O O O O Si O O O Si O O O O O O O O Si O O O Si Si O Si Si Si O Si O Si O O O O O Hf O O O Hf O Hf O O O O O O O Hf O O O Hf Hf O O O O Hf O O O O O O Hf Hf O Hf O Hf O O Hf O O Hf Hf O O Hf O Hf O Hf O Hf O Hf O O Hf O Hf O O Hf O O O O O O O Hf Hf Sr O Sr Sr Sr O Rb Rb Sr O Rb O O O O O Rb Rb Sr O Rb", "tags": "101011000000111100101101001100010011001110100001010111001011010010110110211222221212112212212221212111111112222111222112211211122212121221211211111111111111111111111", "positions_angstrom": [[1.02, 8.976, 11.592], [6.463, 9.793, 5.467], [9.355, 7.581, 10.329], [7.145, 3.904, 5.848], [8.659, 6.301, 12.471], [9.372, 0.963, 9.238], [5.062, 9.721, 6.305], [4.737, 3.018, 6.391], [2.286, 0.317, 6.385], [1.471, 7.931, 7.654], [6.609, 5.971, 8.74], [3.157, 4.156, 8.121], [5.829, 6.899, 13.61], [0.479, 7.687, 10.696], [1.275, 7.949, 9.265], [8.843, 3.821, 13.328], [5.326, 6.929, 8.366], [5.747, 4.28, 6.583], [6.481, 7.769, 14.764], [3.699, 2.698, 7.581], [1.172, -0.031, 10.995], [8.682, 5.895, 15.052], [3.79, 0.089, 5.749], [8.187, 5.24, 13.695], [8.681, 3.822, 6.416], [6.807, 9.943, 8.734], [10.352, -0.0, 10.06], [5.329, 10.126, 12.278], [4.597, 8.189, 6.195], [6.177, 4.528, 8.134], [0.676, 4.201, 8.76], [3.447, 1.548, 10.033], [8.748, 3.639, 8.036], [8.982, 10.395, 5.528], [0.861, 6.45, 11.564], [7.021, 6.038, 10.29], [1.889, 9.407, 7.096], [8.011, 6.479, 8.019], [9.623, 2.384, 10.021], [7.759, 0.718, 9.214], [2.196, 4.082, 9.43], [4.516, 2.015, 8.8], [4.247, 1.845, 11.398], [9.978, 0.842, 7.744], [9.97, 1.032, 6.128], [5.452, 10.163, 7.844], [8.366, 7.775, 5.705], [2.15, 2.499, 9.875], [2.732, 6.909, 7.401], [3.276, 0.598, 13.556], [0.962, 0.732, 5.52], [5.577, 2.037, 13.554], [2.649, 0.106, 10.214], [1.854, 1.441, 13.597], [9.45, 2.54, 5.769], [2.49, 1.681, 7.258], [6.211, 7.696, 12.182], [7.912, 9.303, 6.046], [6.611, 9.215, 11.786], [6.45, 9.194, 10.11], [9.066, 6.73, 6.76], [8.552, 6.274, 10.87], [4.341, 6.862, 7.056], [4.889, 5.607, 6.151], [4.663, 1.003, 12.778], [9.337, 5.275, 6.078], [9.709, 3.816, 9.278], [7.969, 9.767, 12.378], [0.046, 7.358, 7.09], [2.744, 4.821, 10.706], [9.267, 4.877, 10.389], [7.828, 9.237, 7.68], [9.146, 9.188, 23.519], [0.244, 6.121, 17.801], [3.985, 3.908, 19.396], [-0.241, 0.438, 23.239], [6.477, 7.437, 24.61], [5.326, 2.188, 25.049], [3.887, 2.186, 23.529], [2.518, 9.179, 24.992], [8.537, 9.203, 21.328], [0.074, 5.688, 25.055], [9.044, 9.159, 16.741], [5.327, 5.691, 25.049], [9.041, 4.145, 19.311], [8.829, 0.788, 19.093], [6.478, 3.938, 24.615], [2.517, 5.682, 25.003], [3.574, 8.931, 21.277], [-0.241, 3.936, 23.242], [9.143, 2.188, 23.522], [2.438, 7.283, 20.889], [2.481, 0.436, 23.044], [5.006, 3.936, 23.233], [2.518, 2.178, 25.008], [3.499, 7.289, 19.145], [9.145, 5.688, 23.518], [1.275, 5.458, 20.807], [0.074, 2.185, 25.059], [2.159, 3.023, 13.599], [6.124, 0.016, 19.923], [3.752, 2.283, 21.439], [0.998, 10.015, 17.526], [4.916, 1.913, 19.668], [-0.254, 6.057, 19.657], [5.686, 5.623, 17.68], [0.163, 8.19, 17.444], [5.008, 7.434, 23.224], [3.889, 5.684, 23.528], [2.484, 7.424, 23.043], [7.765, 2.192, 24.987], [7.634, 7.386, 20.864], [1.292, 2.75, 19.919], [3.748, 5.696, 21.371], [1.226, 7.433, 24.628], [1.224, 3.933, 24.635], [7.734, 3.938, 23.03], [3.642, 0.457, 19.16], [4.931, 5.79, 19.397], [7.734, 0.442, 23.03], [6.475, 0.438, 24.612], [8.96, 5.771, 21.408], [10.021, 2.434, 19.24], [7.765, 9.188, 24.98], [2.632, 3.87, 20.916], [9.134, 2.208, 21.313], [7.807, 0.553, 20.84], [2.482, 3.926, 23.051], [0.075, 9.186, 25.056], [3.891, 9.184, 23.521], [0.659, 7.847, 15.625], [1.226, 0.434, 24.63], [8.661, 7.291, 19.17], [-0.238, 7.438, 23.234], [7.796, 3.971, 20.984], [5.326, 9.188, 25.042], [7.766, 5.692, 24.982], [0.793, 7.849, 19.823], [7.736, 7.436, 23.027], [5.97, 7.722, 19.899], [6.528, 5.395, 20.61], [5.004, 0.438, 23.227], [10.211, 0.583, 16.39], [4.584, 9.19, 19.342], [6.958, 0.282, 17.334], [6.541, 5.339, 13.505], [7.98, 1.549, 13.342], [0.555, 4.258, 12.213], [7.031, 7.411, 17.135], [8.479, 0.992, 15.5], [3.402, 8.461, 15.516], [2.982, 1.867, 16.944], [4.297, 4.2, 12.792], [-0.07, 2.331, 17.294], [0.729, 4.845, 15.7], [5.639, 2.131, 17.884], [1.064, 1.079, 12.175], [4.281, 6.506, 13.532], [5.286, 9.099, 17.502], [6.628, 2.384, 20.749], [3.664, 7.585, 10.974], [1.34, 0.063, 20.66], [9.104, 8.258, 14.338], [0.947, 0.911, 14.805], [7.444, 3.783, 16.737]]}, "run_times": ["melt and quench of 2 cells with the learned potential PET-MAD, 64 runs (165 atoms): 2,137 to 5,387 s each on 4 vCPUs (AMD EPYC, Intel Xeon).", "r²SCAN relaxation, 121 runs (165 atoms): 129 to 1,321 s each on 16 vCPUs (AMD EPYC, Intel Xeon).", "HSE06 single point, 4 runs (165 atoms): 450 to 978 s each on 16 vCPUs (AMD EPYC, Intel Xeon)."]}